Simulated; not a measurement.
{"formula": "Na2SrZn2S4", "space_group": "C2/m", "property": "effective masses", "method": {"name": "r²SCAN without spin–orbit coupling or phonons, as the bare bands' conductivity masses, averaged over each edge's carriers at 300 K", "program": "The DFT code and BoltzTraP2 26.3.1", "known_error": "In our tests against HSE06 with spin–orbit coupling, r²SCAN's mean masses were 8% off for the electrons of 12 semiconductors and 13% off for the holes of nine, which were mostly too light."}, "notes": ["A carrier's mass is the harmonic mean over directions.", "The distance to the next band is the least at one k-point, among the states within 0.1 eV of the edge.", "Coordinates of k are in the reciprocal axes of the conventional cell.", "The remaining notes are on the crystal's structure and ground state.", "The gap in r²SCAN is typically 20 to 30% too narrow, by our tests."], "values": {"electron_mass_mₑ": 0.3, "electron_masses_by_direction_mₑ": {"along b": 0.28, "normal to the ab plane": 0.28, "along a": 0.35}, "electron_density_of_states_mass_mₑ": 0.29, "effective_density_of_conduction_states_at_300_K_per_cm3": 4e+18, "conduction_bottom_at": "Γ", "distance_to_the_next_conduction_band_eV": 0.83, "hole_mass_mₑ": 1.1, "hole_masses_by_direction_mₑ": {"along b": 0.4, "along a": 4.5, "normal to the ab plane": 38}, "hole_density_of_states_mass_mₑ": 2.6, "effective_density_of_valence_states_at_300_K_per_cm3": 1.1e+20, "valence_top_at": "zone-boundary point k = (0, 0, 0.5)", "distance_to_the_next_valence_band_eV": 0.13}, "structure": {"cell": {"a": 13.469, "b": 4.006, "c": 10.335, "beta": 130.65}, "sites": [["Na", "4i", 0.1664, 0, 0.7858], ["Sr", "2a", 0, 0, 0], ["Zn", "4i", 0.3507, 0, 0.6431], ["S", "4i", 0.2573, 0, 0.356], ["S", "4i", 0.4296, 0, 0.1345]], "relaxed_in": "r²SCAN", "starting_structure": "a calculated one from the Alexandria database"}, "ground_state": {"method": "r²SCAN", "program": "dft", "energy_above_hull_meV_per_atom": 45, "magnetic_order": "none"}, "run_times": {"this_property": ["r²SCAN single point with band energies (9 atoms, 48 k-points, bands at 86 k-points): 23 s on 4 vCPUs (Intel Xeon).", "r²SCAN single point with band energies, 4 runs (9 atoms, 48 k-points): from 6 s (bands at 220 k-points) to 11 s (bands at 320 k-points) on 16 vCPUs (Intel Xeon), summing to 32 s.", "BoltzTraP2, band interpolation and Boltzmann transport (9 atoms, 4 bands, 530 irreducible k-points): 7 s on 4 vCPUs (AMD EPYC).", "Together these used 11 vCPU-minutes."]}}